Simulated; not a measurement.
{"material": "amorphous Zr₄₁Hf₃₇Ge₂₂ oxide", "nominal_atomic_percent": {"Ge": 7.33, "Hf": 12.33, "O": 66.67, "Zr": 13.67}, "how_its_cells_were_made": "The learned potential PET-MAD-S 1.6 cooled 6 melts of about 100 atoms (starting temperature 4000 to 4400 K) at 87 to 97 K/ps, with its pressure corrected to DFT's, to 45% of their starting temperature, and then to 300 K in a few ps. VASP, in r²SCAN+rVV10 without spin, then relaxed each glass's atoms and volume at 0 K. Springs kept the hot anions from pairing. So fast a quench leaves more disorder than a real glass has, and the composition may really crystallise or unmix.", "cell": "Number 5 of 6. One cell's values scatter about the glass's.", "atoms_in_the_cell": {"Ge": 8, "Hf": 12, "O": 66, "Zr": 13}, "structure": {"method": "A learned potential's quench, last relaxed in r²SCAN+rVV10 by our DFT code.", "cubic_cell_side_angstrom": 10.784, "positions_angstrom": {"Ge": [[3.01, 4.03, 3.25], [1.71, 5.92, 9.46], [1.75, 8.37, 6.65], [10.34, 1.87, 0.42], [8.42, 3.75, 8.22], [10.46, 8.53, 0.88], [4.96, 4.87, 0.72], [4.44, 1.79, 8.26]], "Hf": [[9.3, 8.01, 5.93], [10.71, 6.28, 3.48], [0.86, 2.13, 7.88], [7.57, 6.23, 2.44], [8.3, 4.51, 5.13], [2.27, 6.55, 1.4], [2.36, 9.73, 10.15], [0.02, 3.05, 3.25], [3.06, 8.75, 3.47], [2.53, 2.67, 0.13], [7.23, 1.08, 10.32], [8.08, 9.33, 3.32]], "O": [[3.24, 5.71, 8.62], [8.07, 5.3, 8.95], [4.28, 9.03, 10.02], [0.96, 2.13, 1.52], [5.48, 1.4, 9.55], [1.36, 4.84, 2.67], [10.78, 6.86, 1.38], [2.04, 7.44, 10.34], [5.23, 8.57, 7.03], [0.21, 6.05, 8.62], [6.43, 4.77, 1.66], [6.97, 5.92, 4.43], [7.68, 7.11, 0.59], [8.14, 2.63, 9.5], [2.7, 8.71, 8.12], [3.15, 0.65, 0.33], [2.17, 6.6, 6.51], [2.81, 2.09, 8.88], [2.17, 9.4, 5.25], [7.35, 0.61, 5.92], [4.77, 3.19, 7.23], [5.08, 0.57, 7.13], [6.08, 10.31, 0.9], [4.89, 6.41, 10.66], [9.43, 0.52, 10.56], [1.85, 4.85, 0.07], [4.3, 3.62, 10.53], [9.21, 9.31, 1.76], [8.96, 6.0, 6.41], [0.09, 8.8, 7.17], [8.46, 8.56, 7.72], [1.15, 9.45, 0.96], [10.59, 4.6, 4.81], [9.84, 8.45, 10.0], [3.57, 2.72, 2.08], [0.2, 7.1, 5.3], [3.38, 10.7, 3.14], [3.78, 5.29, 2.06], [7.5, 3.49, 6.73], [9.06, 2.71, 4.38], [3.73, 4.74, 4.7], [0.52, 2.6, 9.9], [6.41, 8.01, 9.33], [9.96, 0.9, 7.26], [0.94, 10.74, 9.12], [5.16, 6.07, 7.02], [9.29, 2.6, 1.64], [1.88, 2.89, 4.07], [1.73, 3.92, 7.07], [5.84, 1.15, 3.52], [9.01, 7.45, 3.66], [1.82, 1.04, 6.6], [10.06, 3.62, 7.52], [3.76, 8.08, 1.67], [6.55, 8.1, 2.64], [4.33, 7.73, 4.44], [9.06, 4.95, 2.93], [0.24, 1.17, 4.12], [3.94, 1.9, 5.03], [9.55, 9.69, 4.84], [6.41, 2.05, 1.16], [6.67, 3.41, 4.32], [8.28, 0.54, 3.34], [1.66, 7.41, 3.15], [7.71, 10.6, 8.81], [7.27, 8.67, 5.4]], "Zr": [[7.47, 2.31, 2.81], [4.44, 7.5, 8.63], [2.27, 0.93, 4.74], [9.36, 0.84, 5.25], [5.8, 7.21, 5.48], [5.69, 8.31, 0.64], [0.32, 5.4, 6.66], [5.78, 2.01, 5.53], [3.58, 4.8, 6.69], [9.85, 10.13, 8.65], [8.22, 7.17, 9.42], [6.69, 9.92, 7.2], [4.72, 0.91, 1.84]]}}, "density": {"method": "The volume that VASP's r²SCAN+rVV10 gave after the learned potential's quench.", "known_error": "It was 4% from the measured density (root mean square) in 45 oxide glasses and dense films.", "g_per_cm3": 6.57}, "thermal_conductivity": {"method": "Calculated by the harmonic theory of Allen and Feldman, in r²SCAN+rVV10 without spin, by our plane-wave PAW DFT code. That relaxed the cell's atoms again at its volume, to 0.003 eV/Å, and found its force constants by perturbation theory, at 500 eV and Γ. They were interpolated to 4×4×4 wavevectors, with the long-ranged forces of the Born charges. A mode's diffusivity sums its couplings to the others by the heat flux, and we gave that sum's delta function a Gaussian's standard deviation of 1.1 meV, which is four spacings of the lower half of the modes. The modes have Bose–Einstein statistics, and the structure is frozen at every temperature. Anharmonicity, the long free paths of sound waves, any electrons' heat and a film's interfaces are left out.", "known_error": "It usually reads low, and it failed its check on films. For about 55 bulk oxide glasses at room temperature, it gave a median 0.8 of the measured value, and 0.65 to 1.1 for eight in ten. About a quarter of those were measured as diffusivities, which we multiplied by our own heat capacities. For 19 oxide and nitride films the median was 0.8 too, but that range was 0.5 to 1.6, and it predicted the changes between one laboratory's films no better than assuming none. In–Zn and In–Ga–Zn oxides read 0.45 to 0.75, and no oxide of Hf or Zr could be checked. Other temperatures are nearly unchecked, and the cold values can be much lower still, as Si₃N₄'s was at 100 K.", "at_300_k_w_per_m_k": 0.834, "along_x_y_and_z_at_300_k_w_per_m_k": [0.861, 0.807, 0.834], "by_temperature_w_per_m_k": {"100 K": 0.408, "150 K": 0.568, "200 K": 0.687, "250 K": 0.772, "300 K": 0.834, "400 K": 0.912, "500 K": 0.956, "600 K": 0.983}}, "dielectric_response": {"method": "Perturbation theory in r²SCAN+rVV10 by our DFT code, on a shifted 2×2×2 mesh, with the ions' part from the harmonic modes at Γ. One soft mode can dominate that part in a cell.", "known_error": "These weren't themselves checked against measurements. In 356 oxide cells both constants were a median 2% above those of a method in VASP, whose static constant erred by about 25% against measured oxides. That one was 1.6 to 1.8 times too high for five of nine films with much La or Zr, and only 0.4 to 0.6 of the four highest measured constants, those of Nb₂O₅, SrTa₂O₆, LaLuO₃ and a bismuth borate.", "electronic_dielectric_constant": 4.16, "static_dielectric_constant": 16.5, "mean_born_charges_e": {"Ge": 3.73, "Hf": 4.99, "O": -2.37, "Zr": 5.13}}, "run_times": ["r²SCAN+rVV10 relaxation, perturbation theory with a field and Allen–Feldman sums in our DFT code (99 atoms): 610 s on 16 vCPUs (AMD EPYC)."]}